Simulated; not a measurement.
{"formula": "LiCo6P4", "space_group": "P-6m2", "property": "electron–phonon coupling and superconductivity", "method": {"name": "An attempt at harmonic phonons and their coupling to the electrons by linear response in r²SCAN, without spin–orbit coupling, and then at the isotropic Eliashberg equations, with an assumed μ* of 0.13, the conventional value (arXiv:cond-mat/9604124), which we take at the phonons' root mean square energy", "program": "dft", "known_error": "In our tests on 39 superconductors it gave 0.3 to 5.5 times the measured transition temperature, and typically 1.3 times, on 20 its λ was typically 1.5 times the value inferred from experiment, and a few metals that hardly superconduct, or don't, got transitions of up to 12 K."}, "notes": ["Spin fluctuations are left out, and if they are strong here they would lower the transition, or remove it.", "The remaining notes are on the crystal's structure and ground state.", "r²SCAN can give a metal moments that are too large, or that the real one lacks, and can choose the wrong order."], "caution": "Some of these results are doubtful; see the notes after them.", "values": {"electron_phonon_coupling_lambda": null, "superconducting_temperature_K": null}, "structure": {"cell": {"a": 6.481, "c": 3.316}, "sites": [["Li", "1a", 0, 0, 0], ["Co", "3j", 0.5359, 0.4641, 0], ["Co", "3k", 0.2006, 0.7994, 0.5], ["P", "1c", "1/3", "2/3", 0], ["P", "3k", 0.8183, 0.1817, 0.5]], "relaxed_in": "r²SCAN", "starting_structure": "a calculated one from the Materials Project"}, "ground_state": {"method": "r²SCAN", "program": "dft", "energy_above_hull_meV_per_atom": 0, "magnetic_order": "antiferromagnetic"}, "notes_on_the_results": {"notes": ["No value is given. The ground state has moments, which a run in PBEsol didn't keep, and this calculation is of the crystal without them.", "The run's numbers follow all the same. They may be far off.", "The DFT code relaxed the crystal again in r²SCAN, where its volume is 0.4% smaller. Linear response gave its harmonic phonons and their coupling to the electrons, on a mesh that stands for a supercell 13 Å wide. The electrons' smearing of 0.4 eV, with which the phonons were calculated, can hide a weak charge-density wave. For the sums over the Fermi surface, the phonons and their coupling were interpolated onto a much denser mesh.", "Coupling: λ = 0.36, with 0.65 states per eV per atom at r²SCAN's Fermi level. The density of states is averaged over much less than 0.1 eV, and a mean over that range differs from it. The phonons that couple have a logarithmic mean of 28.2 meV and a root mean square of 31.8 meV, so λ⟨ω²⟩ = 363 meV². That product goes inversely as the mass of the atoms that move, so it weighs light atoms most, and compares the strength of scattering only between crystals of like masses. The highest phonon is 61.1 meV.", "Phonons under 28.9 meV give half of λ. By wavevector, the 44% of the zone that couples most strongly gives half. The three lowest of the 33 branches give 11%. By the atoms that move, Li gives 0.03, Co gives 0.24 and P gives 0.09.", "Transition: the isotropic Eliashberg equations give 0.21 K with an assumed repulsion of μ* = 0.13 at the phonons' root mean square energy, 0.64 K with 0.10 and none down to 0.1 K with 0.16. McMillan's formula gives 0.23 K, and Allen and Dynes's 0.24 K.", "The anisotropic equations, which let the gap vary over the Fermi surface as it can in a clean crystal, and follow the density of states away from the Fermi level, give 0.28 K. At a quarter of that temperature, the middle 90% of the states at the Fermi level have gaps of 0.034 to 0.053 meV, a spread of 46% of their mean. With a transition under 1 K, that spread is unsure, and isn't among the values.", "The coupling makes the electrons 1 + λ = 1.36 times as heavy, and with that their heat capacity over the temperature is γ = 22.93 mJ/(mol K²) per formula unit. The bands alone give a plasma energy of E = 2.5 eV and a Fermi speed of v = 0.20 × 10⁶ m/s, in the mean over directions. Without defects, the London penetration depth is then ħc√(1 + λ)/E = 91 nm. Mitrović's fit gives a superconducting gap of Δ = 0.0317 meV for the isotropic transition, and so a coherence length of ħv/(πΔ(1 + λ)) = 989 nm.", "With an eighth of the points on the mesh for the Fermi surface, λ comes out within 1%, and the transition within 0.1 K. The density of states on the mesh for the Fermi surface is 3% above the converged one, so λ is probably about as much too high. The figure that is given for the states at the Fermi level is the converged one, and not the mesh's. The phonons' own mesh wasn't refined."]}, "run_times": {"this_property": ["r²SCAN single point, 2 runs (11 atoms): 16 s (112 k-points) and 28 s (960 k-points) on 4 vCPUs (Intel Xeon).", "r²SCAN relaxation (11 atoms, 396 k-points, 7 steps): 44 s on 4 vCPUs (Intel Xeon).", "r²SCAN DFPT electron–phonon coupling with its ground state, Boltzmann resistivity and Eliashberg equations (11 atoms, 432 k-points, 16-point q-mesh, 5,488-point fine k- and q-mesh): 25 min on 60 vCPUs (Intel Xeon).", "Together these used 25 vCPU-hours."]}}